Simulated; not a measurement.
{"reaction": "[TaO(OH)₄(H₂O)]⁻ + C₄H₆O₅ ⇌ [Ta(C₄H₃O₅)(OH)₃]⁻ + 3 H₂O", "what": "Exchange of hydroxide, oxide or water for C₄H₆O₅, to give Ta(V) with 1 × L-malate, at a net charge of −1", "ligand": {"name": "L-malate", "as_a_neutral_molecule": "C₄H₆O₅", "SMILES_without_its_movable_protons,_and_with_its_donors_numbered": "[O-:1][C@@H](CC([O-:4])=[O:5])C([O-:2])=[O:3]"}, "about": "An equilibrium in water at 25 °C and infinite dilution, of the sort that decides what wet etches, cleans and polishes dissolve and keep in solution. A complex here has one central atom, and is given in its lowest form found, with whatever number of bound waters that has. Ions and ligands are crossed to fill series, so many of these species would really precipitate, polymerise or react further, or form too slowly to be seen, and none of that is considered.", "series": ["Exchange of hydroxide, oxide or water for C₄H₆O₅, to give M(V) with 1 × L-malate, at a net charge of −1", "Exchange of hydroxide, oxide or water for L, with a charge of 0, to give Ta(V) with 1 × L, at a net charge of −1", "Exchange of hydroxide, oxide or water for C₄H₆O₅, to give Ta(V) with n × L-malate, at a net charge of −1", "Exchange of hydroxide, oxide or water for C₄H₆O₅, to give Ta(V) with 1 × L-malate, at a net charge of q"], "method": {"solvent": "There are two models of the water, both inside a continuum. The fuller one gives each solute 12 explicit outer waters, beyond any that are bound to its centre. The other has no outer waters. The continuum has no hydrogen bonds, and hydrates small or highly charged ions too weakly, so without outer waters a reaction that neutralises charge is often too favourable by many powers of ten.", "structures": "The learned potential OrbMol-v2, with a cheap continuum and corrections from DFT, searched the number of bound waters, the donors, the protons' places, the shape and the conformation. The lowest forms were then relaxed in B3LYP-D4 by PySCF, in C-PCM water with SMD's radii, with def2-SVP on H to F, def2-TZVP on heavier atoms (less the main groups' f functions), and diffuse functions on N, chalcogens and halogens. They were ranked by their free energy in ωB97M-V, the main method, less 8 kJ/mol for each bound water, which is our estimate of its gain from outer waters. The lowest was given outer waters, as were any close second and any likely form with one or two more bound waters, which may last only among outer ones. The lowest of those was then taken, by that method and the potential's vibrations, or by DFT's own where those were in doubt. It's used in every method. The model with no outer waters uses the form from which that cluster was begun, which needn't be its own lowest. Except under its clusters, a species is described below as it is with no outer waters.", "outer_waters": "The learned potential searched about 250 arrangements of the outer waters on that form, and B3LYP-D4 relaxed the whole of the likeliest cluster in which the solute keeps its protons and ligands. Its vibrations are from one-sided differences of DFT's forces, less the potential's estimate of their anharmonic error. A solute X has the chemical potential of X(H₂O)₁₂, less that of (H₂O)₁₂ at a twelfth of the liquid's concentration. One minimum so stands for the liquid's many arrangements. Bound waters may come off as it relaxes, which leaves more than 12 outer ones, and those further ones are subtracted at water's own chemical potential. The solute's conformation isn't searched again among the waters, so it may keep an inner hydrogen bond that they would really open. A free ligand, or an ion with only water's ligands, usually has the mean of two or three independent searches. Any CCSD(T) value with outer waters is ωB97M-V's, plus what CCSD(T) changes in the reaction without them, in which each proton is for this counted as H₃O⁺ less H₂O. There is none if a species has another form among the waters.", "free_energies": "All methods share the terms for nuclear motion: a rigid rotor with B3LYP-D4's unscaled harmonic vibrations, from differences of its forces, with Grimme's free-rotor entropy for modes under about 100 cm⁻¹. Small imaginary wavenumbers, which waters' nearly free turns often give, count as real. The terms include the spin's multiplicity and the symmetry number, which for a complex and its clusters is that of its donors on the nearest ideal polyhedron, halved if it's chiral and its ligand isn't. A linear complex has the whole molecule's, if that is larger. Other forms, conformers and orbital degeneracy aren't counted. Solutes are at 1 mol/L, and water is the pure liquid.", "stand_ins": "So it searched again, with a closed-shell element standing in for the centre, for the forms and outer waters of [TaO(OH)₄(H₂O)]⁻, and for the forms and outer waters of [Ta(C₄H₃O₅)(OH)₃]⁻. DFT relaxed both results with the real element, and the second was taken if it was clearly lower or a new form.", "energies": "Final energies are single points by PySCF, in the def2-TZVPD basis with density fitting, in SMD's continuum of water at 25 °C, with SMD18's radii for Br and I and at least 2 Å for each metal. Elements past Kr have def2's scalar-relativistic core potentials, and there is no other relativity, no spin–orbit coupling and no counterpoise correction. The second continuum is C-PCM, with 1.2 times the van der Waals radii (1.32 Å for H, and at least 2.4 Å for metals) and no surface tensions. The values in a vacuum are on the same structures. There most ions with two or more negative charges don't bind their last electrons, which only the basis holds in. CCSD(T) is a composite estimate of its basis limit in a vacuum, with ωB97M-V's solvation energy added: Hartree–Fock in quadruple zeta, MP2's correlation extrapolated from triple and quadruple zeta (both by PySCF), and Psi4's DLPNO-CCSD(T) less its local MP2 in triple zeta, with its normal cut-offs, but for a tight one on pairs and looser ones on triples. The bases are jun-cc-pV(n+d)Z for H, B to F and Al to Cl, cc-pwCVnZ for the d block, and aug-cc-pwCVnZ less its highest diffuse shell for the heavier p block, with core potentials from Cu on. The d block's outer cores and the heavier p block's d shells are correlated, and other cores are frozen. On 14 small reactions of ours, the local approximation was 0.014 eV (0.6% of their mean size) from canonical CCSD(T) on average, and at most 0.04 eV (3%), and bound every complex a little too weakly. The local approximation can err more for a metal's oxo ions than for other species. On seven such reactions it was within 0.04 eV of canonical CCSD(T) for four, and off by 1.0, 2.2 and 2.3 powers of ten for the rest, the last being for HMnO₄'s pKa with no outer waters, which it puts at −2.0 against the canonical −4.3 (about 50% off).", "water": "With outer waters, a water molecule's chemical potential is the step from (H₂O)₁₂ to (H₂O)₁₃, by the means of about 16 searches of each. Without them, it's that of one molecule in the continuum, at 55.34 mol/L.", "properties": "Charges, spins and Wiberg's bond orders are of ωB97M-V's orbitals in SMD, in intrinsic atomic orbitals that are built on the free atoms' Hartree–Fock orbitals. The frontier levels are that calculation's too, where the lowest empty one is often a diffuse state, and the dipole is about the centre of mass.", "tests": "Of 464 species that were searched again with twice the starts, 13 came out over 14 kJ/mol lower with outer waters, which is 2.5 powers of ten in a constant, and 13 as much higher. The largest fall was 25 kJ/mol. Of 925 searches of outer waters on ions that had several, 1 ended over 25 kJ/mol above their middle one, or the lower of two. Such a stray is left out, but wouldn't be noticed in a complex with a ligand, which nearly always has only one. In 189 reactions with no outer waters, ωB97M-V/def2-QZVPPD was 2.9 kJ/mol from the main method on average (4.2% of their free energies' mean size). In 189 reactions with no outer waters, ωB97M-V by Psi4 was 0.9 kJ/mol from the main method on average (1.3% of their free energies' mean size).", "runs": "The runs below include those on rival forms, whose warnings needn't apply to the forms that are used."}, "results": [{"model": "with 12 outer waters", "equation": "[TaO(OH)₄(H₂O)]⁻ + C₄H₆O₅ ⇌ [Ta(C₄H₃O₅)(OH)₃]⁻ + 3 H₂O", "known_error": "We found too few measured constants of this sort to check it. As a rough guide, this is the check of our binding constants. Against 553 binding constants that were measured, or follow from measured constants, ωB97M-V's values with 12 outer waters were 2.5 powers of ten off on average (50% of their mean size), with a mean error of +1.8.", "scatter": "Independent searches of one solute's outer waters scatter by about 6 kJ/mol, which here is a standard deviation of about 1.4 in the value.", "log₁₀ K of exchange": {"ωB97M-V": 11.7, "PBE0-D3(BJ)": 14.8, "r²SCAN-D4": 12.3}}, {"model": "with no outer waters", "equation": "[TaO(OH)₄(H₂O)]⁻ + C₄H₆O₅ ⇌ [Ta(C₄H₃O₅)(OH)₃]⁻ + 3 H₂O", "known_error": "We found too few measured constants of this sort to check it. As a rough guide, this is the check of our binding constants. Against 553 binding constants that were measured, or follow from measured constants, ωB97M-V's values with no outer waters were 9.3 powers of ten off on average (185% of their mean size), with a mean error of +9.3.", "log₁₀ K of exchange": {"ωB97M-V": 17.8, "PBE0-D3(BJ)": 18.9, "r²SCAN-D4": 18.1, "LC-ωPBE-D3(BJ)": 19.7}, "in_another_continuum": {"ωB97M-V in C-PCM": 19.9}}], "free_energy's_parts_kJ_per_mol": {"ωB97M-V energy in a vacuum": -157.0, "ωB97M-V SMD solvation": 92.6, "B3LYP-D4 nuclear motion, with spin and symmetry": -37.3, "total with no outer waters": -101.7, "ωB97M-V change to the model with outer waters": 34.8, "total with 12 outer waters": -66.9}, "species": [{"species": "[TaO(OH)₄(H₂O)]⁻", "spin": "singlet", "coordination_number": 6, "shape": "distorted octahedral", "opposite_each_other": ["H₂O and O", "OH and OH", "OH and OH"], "bonds_to_the_centre": [{"donor": "O", "B3LYP-D4_lengths_Å": [1.787], "ωB97M-V_bond_orders": [1.6]}, {"donor": "OH", "B3LYP-D4_lengths_Å": [1.994, 2.007, 2.034, 2.035], "ωB97M-V_bond_orders": [0.76, 0.73, 0.65, 0.65]}, {"donor": "H₂O", "B3LYP-D4_lengths_Å": [2.523], "ωB97M-V_bond_orders": [0.16]}], "ωB97M-V_charges_e": {"Ta": 1.88, "H₂O": 0.1, "OH, on average": -0.53, "O": -0.88}, "most_positive_proton": {"on": "O", "ωB97M-V_charge_e": 0.424, "B3LYP-D4_bond_length_Å": 0.97}, "ωB97M-V_levels_eV": {"highest filled": -10.027, "lowest empty": 0.773}, "ωB97M-V_dipole_D": 13.28, "ωB97M-V_SMD_solvation_energy_kJ_per_mol": -378.6, "CCSD_T1_diagnostic": 0.0188, "B3LYP-D4_zero_point_energy_kJ_per_mol": 201.5, "symmetry_number": 4, "searched": {"relaxations by the learned potential": 528, "constitutions ranked by DFT": 20, "forms that DFT began to relax": 14}, "other_forms": [{"form": "[Ta(OH)₆]⁻", "spin": "singlet", "shape": "octahedral", "donors": {"OH": 6}, "free_energy_above_it_with_no_outer_waters_kJ_per_mol": {"ωB97M-V": -2.2, "PBE0-D3(BJ)": 0.2, "r²SCAN-D4": -2.7, "LC-ωPBE-D3(BJ)": -3.8}}, {"form": "[TaO(OH)₄]⁻", "spin": "singlet", "shape": "trigonal bipyramidal", "donors": {"OH": 4, "O": 1}, "free_energy_above_it_with_no_outer_waters_kJ_per_mol": {"ωB97M-V": -0.4, "PBE0-D3(BJ)": -6.9, "r²SCAN-D4": -1.3, "LC-ωPBE-D3(BJ)": -3.8}}], "forms_compared_with_outer_waters": {"about": "Each is from its own search, and as DFT left it. Their free energies are by ωB97M-V and the learned potential's vibrations, and are unsure by about 10 kJ/mol. ", "forms": [{"form": "[TaO(OH)₄(H₂O)]⁻", "spin": "singlet", "shape": "octahedral", "donors": {"H₂O": 1, "OH": 4, "O": 1}, "free_energy_kJ_per_mol": 0}, {"form": "[Ta(OH)₆]⁻", "spin": "singlet", "shape": "octahedral", "donors": {"OH": 6}, "free_energy_kJ_per_mol": 18}]}, "its_clusters_with_outer_waters": [{"hydrogen_bonds_given_to_the_outer_waters": 6, "hydrogen_bonds_taken_from_them": 7, "ωB97M-V_charge_on_them_e": -0.27, "B3LYP-D4_bonds_to_the_centre_Å": {"O": [1.789], "OH": [1.971, 2.011, 2.039, 2.081], "H₂O": [2.426]}, "ωB97M-V_chemical_potential_less_that_with_no_outer_waters_kJ_per_mol": -10.8}, {"hydrogen_bonds_given_to_the_outer_waters": 4, "hydrogen_bonds_taken_from_them": 7, "ωB97M-V_charge_on_them_e": -0.29, "B3LYP-D4_bonds_to_the_centre_Å": {"O": [1.802], "OH": [1.969, 2.004, 2.025, 2.089], "H₂O": [2.365]}, "ωB97M-V_chemical_potential_less_that_with_no_outer_waters_kJ_per_mol": -11.0}]}, {"species": "C₄H₆O₅", "spin": "singlet", "the_ligands'_movable_protons_are_on": {"alcohol O": 1, "carboxyl O (like atom 4)": 1, "carboxyl O (like atom 2)": 1}, "most_positive_proton": {"on": "O", "ωB97M-V_charge_e": 0.433, "B3LYP-D4_bond_length_Å": 0.977}, "ωB97M-V_most_negative_donor's_charge_e": -0.63, "ωB97M-V_levels_eV": {"highest filled": -10.602, "lowest empty": 0.84}, "ωB97M-V_dipole_D": 5.03, "ωB97M-V_SMD_solvation_energy_kJ_per_mol": -75.2, "CCSD_T1_diagnostic": 0.0148, "B3LYP-D4_zero_point_energy_kJ_per_mol": 286.2, "symmetry_number": 1, "searched": {"relaxations by the learned potential": 220, "constitutions ranked by DFT": 2, "forms that DFT began to relax": 5}, "its_clusters_with_outer_waters": [{"hydrogen_bonds_given_to_the_outer_waters": 3, "hydrogen_bonds_taken_from_them": 4, "ωB97M-V_charge_on_them_e": 0.13, "ωB97M-V_chemical_potential_less_that_with_no_outer_waters_kJ_per_mol": -12.7}, {"hydrogen_bonds_given_to_the_outer_waters": 2, "hydrogen_bonds_taken_from_them": 4, "ωB97M-V_charge_on_them_e": 0.09, "ωB97M-V_chemical_potential_less_that_with_no_outer_waters_kJ_per_mol": -6.0}, {"hydrogen_bonds_given_to_the_outer_waters": 3, "hydrogen_bonds_taken_from_them": 6, "ωB97M-V_charge_on_them_e": 0.03, "ωB97M-V_chemical_potential_less_that_with_no_outer_waters_kJ_per_mol": -4.9}]}, {"species": "[Ta(C₄H₃O₅)(OH)₃]⁻", "spin": "singlet", "coordination_number": 6, "shape": "distorted octahedral", "opposite_each_other": ["OH and alcohol O of C₄H₃O₅", "OH and carboxyl O (like atom 2) of C₄H₃O₅", "OH and carboxyl O (like atom 4) of C₄H₃O₅"], "bonds_to_the_centre": [{"donor": "alcohol O of C₄H₃O₅", "B3LYP-D4_lengths_Å": [1.97], "ωB97M-V_bond_orders": [0.79]}, {"donor": "carboxyl O (like atom 4) of C₄H₃O₅", "B3LYP-D4_lengths_Å": [2.138], "ωB97M-V_bond_orders": [0.45]}, {"donor": "carboxyl O (like atom 2) of C₄H₃O₅", "B3LYP-D4_lengths_Å": [2.156], "ωB97M-V_bond_orders": [0.44]}, {"donor": "OH", "B3LYP-D4_lengths_Å": [1.929, 1.936, 1.938], "ωB97M-V_bond_orders": [0.93, 0.91, 0.9]}], "ωB97M-V_charges_e": {"Ta": 1.98, "C₄H₃O₅": -1.82, "OH, on average": -0.39}, "most_positive_proton": {"on": "O", "ωB97M-V_charge_e": 0.419, "B3LYP-D4_bond_length_Å": 0.969}, "ωB97M-V_levels_eV": {"highest filled": -9.866, "lowest empty": 0.811}, "ωB97M-V_dipole_D": 7.75, "ωB97M-V_SMD_solvation_energy_kJ_per_mol": -268.8, "CCSD_T1_diagnostic": 0.0185, "B3LYP-D4_zero_point_energy_kJ_per_mol": 298.8, "symmetry_number": 1, "searched": {"relaxations by the learned potential": 528, "constitutions ranked by DFT": 60, "forms that DFT began to relax": 18}, "B3LYP-D4_harmonic_wavenumbers_cm⁻¹": "55 71 89 125 130 174 186 204 212 235 241 255 276 291 302 315 378 393 433 476 506 518 548 554 608 627 636 667 704 722 848 883 918 976 1028 1106 1202 1274 1305 1328 1355 1377 1395 1637 1683 3062 3082 3121 3812 3815 3824", "B3LYP-D4_atoms_Å": "Ta 0.000 0.000 0.000; O 0.170 1.686 1.004; C -0.570 2.795 0.547; C 0.185 3.500 -0.588; C 0.608 2.601 -1.747; O 0.497 1.316 -1.609; O 1.056 3.114 -2.779; C -1.927 2.265 0.055; O -1.899 0.996 -0.221; O -2.911 2.991 -0.086; H -0.743 3.510 1.366; H 1.107 3.943 -0.175; H -0.410 4.331 -0.994; O -0.464 -1.038 1.558; O -0.774 -1.206 -1.302; O 1.854 -0.558 -0.061; H -0.422 -0.741 2.479; H -1.575 -1.071 -1.829; H 2.534 -0.171 -0.633", "its_clusters_with_outer_waters": [{"hydrogen_bonds_given_to_the_outer_waters": 3, "hydrogen_bonds_taken_from_them": 7, "ωB97M-V_charge_on_them_e": -0.16, "B3LYP-D4_bonds_to_the_centre_Å": {"alcohol O of C₄H₃O₅": [2.003], "carboxyl O (like atom 2) of C₄H₃O₅": [2.17], "carboxyl O (like atom 4) of C₄H₃O₅": [2.21], "OH": [1.896, 1.918, 1.925]}, "ωB97M-V_chemical_potential_less_that_with_no_outer_waters_kJ_per_mol": -11.1}], "the_first_cluster's_B3LYP-D4_atoms_Å": "Ta 0.000 0.000 0.000; O 0.417 1.698 0.978; C -0.216 2.875 0.530; C 0.606 3.510 -0.595; C 0.960 2.558 -1.728; O 0.544 1.335 -1.675; O 1.631 2.990 -2.680; C -1.619 2.487 0.043; O -1.789 1.223 -0.110; O -2.485 3.338 -0.217; H -0.321 3.596 1.356; H 1.551 3.891 -0.177; H 0.080 4.374 -1.027; O -0.435 -0.982 1.562; O -0.982 -1.036 -1.281; O 1.782 -0.699 -0.206; H 0.064 -0.984 2.430; H -1.686 -0.701 -1.907; H 2.313 -0.749 -1.048; O 0.675 -2.177 -3.279; H 0.128 -1.935 -2.502; H 1.576 -1.861 -3.041; O 1.136 -0.943 3.718; H 1.245 0.040 3.770; H 1.916 -1.253 3.192; O 1.267 1.780 3.554; H 2.161 2.153 3.567; H 0.997 1.788 2.602; O -2.062 6.020 0.375; H -2.722 6.499 -0.147; H -2.209 5.072 0.151; O 3.084 -1.767 1.973; H 2.668 -1.385 1.162; H 3.942 -1.322 2.048; O -0.125 0.298 -4.258; H 0.169 0.755 -3.440; H 0.122 -0.640 -4.069; O 1.762 0.732 -6.195; H 1.563 1.531 -6.705; H 1.006 0.632 -5.563; O -2.675 -0.092 -3.119; H -1.910 0.167 -3.676; H -3.109 0.750 -2.844; O 3.091 -0.981 -2.515; H 3.225 -0.152 -3.061; H 3.951 -1.425 -2.479; O 3.343 1.255 -3.961; H 2.897 1.077 -4.822; H 2.725 1.878 -3.506; O -4.013 2.203 -2.285; H -3.539 2.645 -1.543; H -4.100 2.884 -2.968; O 0.875 -2.175 6.171; H 1.007 -1.726 5.301; H 1.755 -2.191 6.575"}], "run_times": ["a search by a learned potential (OrbMol-v2, with a cheap continuum), with single points by B3LYP-D4 in C-PCM water in PySCF, 2 runs (3 to 13 atoms): 18 to 87 s each on 8 vCPUs (AMD EPYC).", "relaxation of the likeliest forms by B3LYP-D4 in C-PCM water, in PySCF, 6 runs (13 to 25 atoms): 68 to 1,007 s each on 8 vCPUs (AMD EPYC, Intel Xeon).", "a search by a learned potential (OrbMol-v2, with a cheap continuum), with single points and forces by B3LYP-D4 in C-PCM water in PySCF (16 atoms): 181 s on 8 vCPUs (Intel Xeon).", "a search by a learned potential (OrbMol-v2, with a cheap continuum and a closed-shell stand-in for the centre), with single points by B3LYP-D4 in C-PCM water in PySCF (13 atoms): 87 s on 8 vCPUs (AMD EPYC).", "a search by a learned potential (OrbMol-v2, with a cheap continuum and a closed-shell stand-in for the centre), with single points and forces by B3LYP-D4 in C-PCM water in PySCF (16 atoms): 122 s on 8 vCPUs (AMD EPYC).", "relaxation of the likeliest forms by B3LYP-D4 in C-PCM water, in PySCF, 2 runs (3 to 7 atoms): 17 to 40 s each on 4 vCPUs (AMD EPYC).", "vibrations by B3LYP-D4 in C-PCM water, in PySCF, 2 runs (3 to 10 atoms): 5 to 181 s each on 4 vCPUs (AMD EPYC, Intel Xeon).", "def2-TZVPD single points in PySCF, in four functionals in SMD water, and in ωB97M-V also in C-PCM and a vacuum, 16 runs (3 to 22 atoms): 11 to 1,064 s each on 4 vCPUs (AMD EPYC, Intel Xeon).", "vibrations by B3LYP-D4 in C-PCM water, in PySCF, 4 runs (13 to 19 atoms): 137 to 569 s each on 16 vCPUs (AMD EPYC, Intel Xeon).", "a search for forms with more bound waters by a learned potential (OrbMol-v2, with a cheap continuum), with single points by B3LYP-D4 in C-PCM water in PySCF, 2 runs (16 to 22 atoms): 44 to 89 s each on 8 vCPUs (AMD EPYC).", "a search of outer waters by a learned potential (OrbMol-v2, with a cheap continuum), 8 runs (49 to 55 atoms): 556 to 1,204 s each on 32 vCPUs (AMD EPYC, Intel Xeon).", "relaxation with outer waters by B3LYP-D4 in C-PCM water, in PySCF, 13 runs (49 to 55 atoms): 492 to 1,377 s each on 16 vCPUs (AMD EPYC, Intel Xeon).", "a search of outer waters by a learned potential (OrbMol-v2, with a cheap continuum), with a closed-shell stand-in for the centre, 5 runs (49 to 55 atoms): 776 to 1,327 s each on 32 vCPUs (AMD EPYC, Intel Xeon).", "def2-TZVPD single points in PySCF, in three functionals in SMD water, 7 runs (49 to 51 atoms): 850 to 1,106 s each on 16 vCPUs (AMD EPYC, Intel Xeon).", "vibrations with outer waters by B3LYP-D4 in C-PCM water, in PySCF, 13 runs (49 to 55 atoms): 1,261 to 2,631 s each on 32 vCPUs (AMD EPYC, Intel Xeon).", "a search by a learned potential (OrbMol-v2, with a cheap continuum), with single points by B3LYP-D4 in C-PCM water in PySCF (15 atoms): 135 s on 16 vCPUs (AMD EPYC).", "a search by a learned potential (OrbMol-v2, with a cheap continuum), with single points and forces by B3LYP-D4 in C-PCM water in PySCF (28 atoms): 713 s on 16 vCPUs (AMD EPYC).", "a search by a learned potential (OrbMol-v2, with a cheap continuum and a closed-shell stand-in for the centre), with single points and forces by B3LYP-D4 in C-PCM water in PySCF (28 atoms): 751 s on 16 vCPUs (Intel Xeon).", "def2-TZVPD single points in PySCF, in three functionals in SMD water (55 atoms): 1,066 s on 32 vCPUs (AMD EPYC)."]}